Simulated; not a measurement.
{"formula": "Ag7SeS2F2", "space_group": "Imm2", "property": "Bader charges", "method": {"name": "r²SCAN, with Bader's analysis of the density", "program": "our DFT code", "known_error": "In our tests on over 100 crystals, our DFT code's and VASP's mean charges of an element differed by 0.01 e in the median, and by about 0.3 e at most, in perchlorates, where our DFT code's match a calculation with all the electrons."}, "notes": ["Sites are numbered by element in the order of the structure's list, and are given only where an element's atoms differ by 0.05 e or more.", "A Bader charge is not an oxidation state: in a salt it's usually smaller, and in an alloy it also counts how the atoms share the space.", "Our own script averages the atoms' charges, and gives any maximum of the density on a bond between two like atoms of a non-metal or metalloid to those atoms.", "Electrons between the atoms, as in an electride, count as an atom's unless the density has a maximum there."], "caution": "The crystal's structure or ground state is in some doubt; see the notes after the results.", "values": {"mean_charges_e": {"Ag": 0.46, "Se": -0.47, "S": -0.63, "F": -0.76}, "charges_of_unlike_sites_e": {"Ag1": 0.36, "Ag2": 0.43, "Ag3": 0.67, "Ag4": 0.34}, "mean_basin_volumes_Å3": {"Ag": 20.5, "Se": 26.4, "S": 21.7, "F": 13.6}}, "structure": {"cell": {"a": 3.842, "b": 26.617, "c": 4.705}, "sites": [["Ag", "2a", 0, 0, 0], ["Ag", "4d", 0, 0.1446, 0.4338], ["Ag", "4d", 0, 0.21, 0.9248], ["Ag", "4d", 0, 0.4288, 0.2341], ["Se", "2b", 0, 0.5, 0.8809], ["S", "4d", 0, 0.118, 0.9374], ["F", "4d", 0, 0.2397, 0.4217]], "relaxed_in": "r²SCAN", "starting_structure": "a calculated one from the Alexandria database"}, "ground_state": {"method": "r²SCAN", "program": "our DFT code", "energy_above_hull_meV_per_atom": 77, "magnetic_order": "none"}, "notes_on_the_results": {"notes": ["The remaining notes are on the crystal's structure and ground state.", "The crystal's relaxation moved far from the starting structure."]}, "run_times": {"this_property": ["Our DFT code, r²SCAN single point with Bader charges (12 atoms, 392 k-points): 30 s on 16 vCPUs (Intel Xeon)."]}}